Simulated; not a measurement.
{"formula": "C", "space_group": "R-3m", "property": "Seebeck coefficient against doping and temperature", "of": {"carriers": "holes"}, "method": {"name": "Boltzmann equation at a constant relaxation time, on HSE06's bands with spin–orbit coupling, as our own script fitted them to its levels and r²SCAN's", "program": "The DFT code and BoltzTraP2 26.3.1", "known_error": "In our tests on five undoped semimetals at 300 K, it had the wrong sign in two, and missed the measured coefficients by 8 to 79 μV/K, while it gave another, Fe₂VAl, a false gap of about 1 eV. In later tests with the DFT code on ScAs and WSi₂, whose bands overlap by over 1 eV, it had the right signs, and missed their small coefficients by up to 7 μV/K. In our tests on 16 doped crystals with gaps under 1 eV in r²SCAN, it missed 66 measured coefficients by 20 μV/K in the median, and nine in ten by under 70."}, "notes": ["BoltzTraP2 interpolated the bands from 309 k-points that symmetry leaves distinct, and misses further points near the edges by about 7 meV.", "Each mass is that of one parabolic band with as many holes and the same conductivity or Seebeck coefficient. Those are of the holes alone, and count the undoped crystal's own among them.", "The values without an axis are for grains of all orientations side by side.", "While one sign of carrier conducts, the coefficient depends on how the relaxation time changes with energy, and not on its length. The second set of values has scattering in proportion to the density of states, which in doped crystals missed measurements by more, nearly always falling short, and sometimes had the wrong sign. Among undoped semimetals it had the measured sign in CoSi, NbP, NbAs, TaAs and ScAs, but on r²SCAN's bands not in Fe₂VAl.", "Doping only moves the Fermi level in the static crystal's bands, which is crude at 10²¹ per cm³. Phonon drag and polarons are left out, and whether the crystal can be so doped or so heated isn't calculated."], "caution": "Some of these results are doubtful; see the notes after them.", "values": {"net_doping_per_cm3": [1e+18, 1e+19, 1e+20, 1e+21], "seebeck_coefficient_microvolt_per_K": {"300 K": [-3, 8, 55, null], "600 K": [-3, 4, 54, null], "900 K": [-2, 3, 45, null]}, "seebeck_coefficient_with_scattering_by_density_of_states_microvolt_per_K": {"300 K": [-27, -12, 61, null], "600 K": [-20, -13, 44, null], "900 K": [-14, -10, 25, null]}, "seebeck_coefficient_by_axis_microvolt_per_K": {"a": {"300 K": [-4, 8, 56, null], "600 K": [-4, 4, 54, null], "900 K": [-3, 2, 45, null]}, "c": {"300 K": [8, 12, 45, null], "600 K": [16, 21, 55, null], "900 K": [22, 26, 57, null]}}, "conductivity_over_relaxation_time_1e18_per_ohm_m_s": {"300 K": [18, 18, 28, null], "600 K": [26, 26, 32, null], "900 K": [34, 34, 37, null]}, "conductivity_over_relaxation_time_by_axis_1e18_per_ohm_m_s": {"a": {"300 K": [26, 26, 41, null], "600 K": [38, 38, 47, null], "900 K": [49, 49, 54, null]}, "c": {"300 K": [2.0, 2.0, 2.7, null], "600 K": [2.4, 2.5, 3.1, null], "900 K": [3.0, 3.0, 3.5, null]}}, "undoped_seebeck_coefficient_microvolt_per_K": {"300 K": -5, "600 K": -4, "900 K": -2}, "undoped_seebeck_coefficient_with_scattering_by_density_of_states_microvolt_per_K": {"300 K": -28, "600 K": -21, "900 K": -15}, "undoped_seebeck_coefficient_by_axis_microvolt_per_K": {"a": {"300 K": -5, "600 K": -4, "900 K": -3}, "c": {"300 K": 7, "600 K": 15, "900 K": 22}}, "undoped_conductivity_over_relaxation_time_1e18_per_ohm_m_s": {"300 K": 18, "600 K": 26, "900 K": 34}, "undoped_conductivity_over_relaxation_time_by_axis_1e18_per_ohm_m_s": {"a": {"300 K": 26, "600 K": 38, "900 K": 49}, "c": {"300 K": 2.0, "600 K": 2.4, "900 K": 3.0}}, "undoped_carriers_of_each_sign_per_cm3": {"300 K": 2.8e+19, "600 K": 4.6e+19, "900 K": 6.7e+19}, "fermi_level_below_the_valence_band_top_eV": {"300 K": [0.02, 0.03, 0.1, null], "600 K": [0.02, 0.03, 0.1, null], "900 K": [0.02, 0.02, 0.1, null]}, "conductivity_mass_in_electron_masses": {"300 K": [0.097, 0.098, 0.11, null], "600 K": [0.11, 0.11, 0.12, null], "900 K": [0.12, 0.12, 0.13, null]}, "seebeck_mass_in_electron_masses": {"300 K": [0.66, 0.65, 0.53, null], "600 K": [0.52, 0.52, 0.46, null], "900 K": [0.45, 0.45, 0.42, null]}, "highest_power_factor_over_relaxation_time_1e10_W_per_m_K2_s": {"300 K": 8.6, "600 K": 13, "900 K": 25}, "doping_at_that_power_factor_per_cm3": {"300 K": 1e+20, "600 K": 8e+20, "900 K": 8e+20}, "seebeck_coefficient_at_that_power_factor_microvolt_per_K": {"300 K": 55, "600 K": 35, "900 K": 47}, "overlap_of_these_bands_eV": 0.06}, "structure": {"cell": {"a": 2.455, "c": 20.621}, "sites": [["C", "6c", 0, 0, 0.0811], ["C", "6c", 0, 0, 0.2523]], "relaxed_in": "r²SCAN+rVV10", "starting_structure": "a calculated one from the Materials Project"}, "ground_state": {"method": "r²SCAN+rVV10", "program": "dft", "energy_above_hull_meV_per_atom": 6, "magnetic_order": "none"}, "notes_on_the_results": {"notes": ["The bands are r²SCAN's, corrected by a fit to HSE06's own levels at 72 k-points. Near the edges the fit misses a point that is left out of it by about 7 meV, on average.", "The bands have an overlap of 0.06 eV, against an overlap of 0.04 eV in r²SCAN with spin–orbit coupling. A narrow gap or an overlap can change much with the method, and these results with it.", "Within 0.3 eV of their top, the valence bands have maxima at a point near k = (0.32, 0.33, 0.14) (6 valleys). Here k is in the reciprocal axes of the conventional cell. Valleys with a barrier of under 15 meV between them count as one.", "If the real crystal has a gap, even HSE06 may leave it too narrow or closed, since the structure was relaxed without one, which can move the bonds that set it.", "The undoped crystal's own electrons and holes change the coefficient by 10 μV/K or more up to 10²⁰ per cm³ at 300 K, up to 10²⁰ at 600 K and up to 10²⁰ at 900 K, and the second set's often at heavier doping and lower temperature too. Those values, of which some even have their sign reversed, hang on the overlap, and on giving electrons and holes the same relaxation time.", "The undoped values hang on the overlap, and the coefficient above all on the assumption that electrons and holes have the same relaxation time.", "A null Seebeck coefficient at one doping is where the Fermi level would lie over 0.5 eV beyond the overlap, which wasn't calculated.", "The highest power factor is sought among the dopings of 10¹⁷ to 10²¹ per cm³ that give the coefficient the carriers' own sign, and leave the Fermi level within 0.5 eV of the overlap. At 300, 600 and 900 K its coefficient is under 100 μV/K in size, so the carriers' own conduction of heat would leave a poor thermoelectric.", "The remaining notes are on the crystal's structure and ground state.", "The crystal's relaxation moved far from the starting structure.", "Another structure of this formula, a measured one (COD 1200018) in space group R-3m too but with its atoms arranged differently, lies 6 meV per atom below the crystal.", "The ground state's bands, in r²SCAN+rVV10, touch or overlap only slightly, and that functional can close a real gap."]}, "run_times": {"this_property": ["r²SCAN single point, 2 runs (4 atoms): 4 s (338 k-points) and 5 s (1,323 k-points) on 4 vCPUs (AMD EPYC).", "r²SCAN single point with band energies, 4 runs (4 atoms, 722 k-points): from 4 s (bands at 10 k-points) to 6 s (bands at 339 k-points) on 4 vCPUs (AMD EPYC), summing to 18 s.", "r²SCAN single point with band energies (4 atoms, 722 k-points, bands at 1,918 k-points): 6 s on 16 vCPUs (AMD EPYC).", "r²SCAN+SOC single point with band energies, 4 runs (4 atoms, 675 k-points): from 6 s (bands at 24 k-points) to 9 s (bands at 140 k-points) on 4 vCPUs (AMD EPYC), summing to 32 s.", "Gaussian-process model of a hybrid's correction to the bands, 3 runs: 1 to 2 s each on 4 vCPUs (AMD EPYC), summing to 5 s.", "HSE06+SOC single point with band energies, 2 runs (4 atoms, 196 k-points, light settings): 10 s (bands at 28 k-points) and 11 s (bands at 20 k-points) on 16 vCPUs (AMD EPYC).", "BoltzTraP2, band interpolation and Boltzmann transport (4 atoms, 4 bands, 309 irreducible k-points): 10 s on 4 vCPUs (AMD EPYC).", "BoltzTraP2, band interpolation and search for valleys (4 atoms, 4 bands, 309 irreducible k-points): 10 s on 4 vCPUs (AMD EPYC).", "Together these used 13 vCPU-minutes."]}}